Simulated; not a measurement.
{"formula": "AgGe2TeSe2", "space_group": "Cmc2_1", "property": "Bader charges", "method": {"name": "r²SCAN+rVV10, with Bader's analysis of the density", "program": "our DFT code", "known_error": "In our tests on over 100 crystals, our DFT code's and VASP's mean charges of an element differed by 0.01 e in the median, and by about 0.3 e at most, in perchlorates, where our DFT code's match a calculation with all the electrons."}, "notes": ["A Bader charge is not an oxidation state: in a salt it's usually smaller, and in an alloy it also counts how the atoms share the space.", "Our own script averages the atoms' charges, and gives any maximum of the density on a bond between two like atoms of a non-metal or metalloid to those atoms.", "Electrons between the atoms, as in an electride, count as an atom's unless the density has a maximum there.", "The values leave out spin–orbit coupling."], "caution": "The crystal's structure or ground state is in some doubt; see the notes after the results.", "structure": {"cell": {"a": 11.894, "b": 6.696, "c": 7.923}, "sites": [["Ag", "4a", 0, 0.2738, 0], ["Ge", "8b", 0.1672, 0.2388, 0.4829], ["Te", "4a", 0, 0.098, 0.6855], ["Se", "8b", 0.1811, 0.4394, 0.1336]], "relaxed_in": "r²SCAN+rVV10", "starting_structure": "a calculated one from the Alexandria database"}, "values": {"mean_charges_e": {"Ag": 0.24, "Ge": 0.62, "Te": -0.3, "Se": -0.59}, "mean_basin_volumes_Å3": {"Ag": 23.4, "Ge": 21.6, "Te": 34.0, "Se": 28.5}}, "ground_state": {"method": "r²SCAN+rVV10", "program": "our DFT code", "energy_above_hull_meV_per_atom": 113, "magnetic_order": "none"}, "notes_on_the_results": {"notes": ["The remaining notes are on the crystal's structure and ground state.", "The crystal's relaxation moved far from the starting structure."]}, "run_times": {"this_property": ["Our DFT code, r²SCAN+rVV10 single point with Bader charges (12 atoms, 300 k-points): 25 s on 16 vCPUs (AMD EPYC)."]}}